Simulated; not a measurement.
{"series": "Guests making the same hops into vacancies of amorphous TaB₂, in which only the guest changes", "guest": "Bi", "host": "amorphous TaB₂", "what": "One Bi atom on a site of Ta, hopping into a vacancy of that site's element beside it. A real glass needn't diffuse by vacancies, which can close up, above all when it's warm.", "method": "Plane-wave PAW DFT in our DFT code, in neutral cells at the host's own lattice, with a Gaussian smearing of 0.1 eV and no vibrational terms. r²SCAN relaxed the atoms to about 0.025 eV/Å, and ran climbing-image elastic bands to 0.06, at the one k-point (¼, ¼, ¼) and without the program's default test that a top has only one unstable direction. Its energies are single points with a search for lower electronic states, on a shifted 2×2×2 mesh, with a smooth cutoff centred on 510 eV, and are extrapolated to no smearing. PBEsol and RPBE have the same structures, scaled to the host's volume in that functional, with no relaxation or search of their own, so a very low barrier can come out negative. They start from r²SCAN's state, or for a foreign guest from V to Ni afresh, with a moment on it.", "search": "The learned potential PET-MAD-S 1.6 tried 24 random vacancies, each with up to three of its nearest like atoms. 24 stayed open at both ends of a hop with a barrier, and each took its easiest such hop. r²SCAN ran 12 of them for the host's own atom, and these are among those that it confirmed. So they aren't a fair sample of all its sites, and probably favour that atom over a guest. A guest starts from that atom's band. The potential also relaxed three bowed paths for it, and r²SCAN ran the lowest that went another way, if that was about as low. Other neighbours' hops, and the vacancy's way back round the guest, weren't tried.", "definitions": "The substitution energy is that of exchanging a host atom for the guest, with both elements as reservoirs. It and the binding count from any lower state to which the host relaxed once its atom was put back (host_settled_by_eV). A vacancy's formation energy is against its own element too. The binding is positive where the guest makes the vacancy cheaper to form. The barrier is the path's top over its start. The activation over the host's own atom is the guest's barrier, less that atom's on the same hop and less the binding. An element's reference is its crystal, relaxed in each functional: rhombohedral Bi; body-centred cubic Ta. A rate is (kT/h) exp(−barrier/kT), with that prefactor assumed, for a guest that is already at the start. It ignores the hop back, and so is no rate of diffusion. Neighbours lie within 0.45 Å of the sum of the two covalent radii. Charges and volumes are Bader's, and are null where the program warned of unstable basins at or beside the guest, and for Be, whose charges proved erratic. Moments are Hirshfeld's, and in a host that is otherwise no magnet a small one on the cell alone may be an artefact. atoms_near lists those within 3.6 Å of the guest, by their x, y and z from it in Å. band is at the one k-point, and gives each image's distance of the guest from its start in Å, and its energy in eV. Of the other bands, an unfinished one was usually stopped as too high, so its top is no saddle, and one to no well ends under 0.05 eV below its top. band's_warnings are the program's own codes. estimated_change_at_a_relaxed_volume_eV comes from the pressures and the bulk modulus, and isn't included in any value.", "lab_check": "This sort of host hasn't been checked. In metallic glasses, changes between guests in the main method's mean activation over the host's own atom missed those in measured activation energies of diffusion by 105% of their size.", "known_errors": "Sites differ, and one guest's barriers in one host scatter by a median 60% of their mean. A missed path leaves a barrier too high. Twice as many bowed paths from another seed moved 48 barriers by a mean of 0.000 eV (0.0% of their mean size). Going from the one k-point to the mesh moved 1309 barriers of voids and vacancies by a mean of 0.05 eV (5% of their mean size), and a 3×3×3 mesh then moved 16 voids' barriers by a mean of 0.02 eV (1% of their mean size). VASP's r²SCAN, on the same structures, differed from 23 barriers by a mean of 0.005 eV (0.5% of their mean size). The test of a top's order left 13 voids' barriers unchanged, 12 of them in metallic glasses. Three more, in trial cells of nitrides, gave no comparison, as the repeat found a lower start. No larger cell was tried.", "the_host": {"cells": "3 periodic cells with no surface, chosen from four or five for a low energy and no strong Bragg peak, though so small a cell can be partly ordered or demixed. Learned potentials quenched them from the melt (NEP89, under 1 GPa, at about 40 K/ps). The learned PET-MAD-S 1.6 annealed each briefly and kept whichever of 520 or more local disturbances, swaps of unlike atoms among them, lowered it, and r²SCAN relaxed it to about zero stress. Such a glass can still settle further, and a deposited film can be more porous, less pure or crystalline.", "atoms_in_a_cell": {"B": 80, "Ta": 40}, "in_r²SCAN_without_spin": {"density_g_cm3": 11.28, "one_cell's_rough_bulk_modulus_GPa": 250, "states_at_the_Fermi_level_per_eV_and_atom": 0.24, "mean_Bader_charges_e": {"B": -0.72, "Ta": 1.44}}}, "over_the_hops": {"on_Ta_sites": {"substitution_energy_eV": {"count": 4, "mean": {"r²SCAN": 6.05, "PBEsol": 5.58, "RPBE": 5.62}, "r²SCAN's_range": [5.46, 7.02], "r²SCAN's_standard_error": 0.35, "methods'_agreement_beyond_0.05_eV": {"on_each_member's_sign": {"agree": 4, "disagree": 0}, "on_each_pair's_order": {"agree": 5, "disagree": 0, "too_close_to_tell": 1}}}, "binding_to_the_vacancy_eV": {"count": 3, "mean": {"r²SCAN": 0.82, "PBEsol": 0.75, "RPBE": 0.75}, "r²SCAN's_range": [0.52, 1.18], "r²SCAN's_standard_error": 0.19, "methods'_agreement_beyond_0.05_eV": {"on_each_member's_sign": {"agree": 3, "disagree": 0}, "on_each_pair's_order": {"agree": 3, "disagree": 0}}}, "barrier_eV": {"count": 2, "mean": {"r²SCAN": 1.04, "PBEsol": 1.0, "RPBE": 1.02}, "r²SCAN's_range": [0.17, 1.92], "r²SCAN's_standard_error": 0.87, "methods'_agreement_beyond_0.05_eV": {"on_each_member's_sign": {"agree": 2, "disagree": 0}, "on_each_pair's_order": {"agree": 1, "disagree": 0}}}, "activation_over_the_host's_own_atom_eV": {"count": 1, "mean": {"r²SCAN": -1.24, "PBEsol": -1.35, "RPBE": -1.12}, "methods'_agreement_beyond_0.05_eV": {"on_each_member's_sign": {"agree": 1, "disagree": 0}}}}}, "hops": [{"hop": 1, "cell": 1, "between_sites_of": "Ta", "no_barrier": "From both sites the guest relaxed to within 1 Å of one place, so it makes no hop between them.", "substitution_energy_eV": {"r²SCAN": 5.61, "PBEsol": 5.23, "RPBE": 5.19}, "binding_to_the_vacancy_eV": {"r²SCAN": 0.52, "PBEsol": 0.39, "RPBE": 0.43}, "barrier_of_the_host's_own_atom_eV": {"r²SCAN": 1.9, "PBEsol": 2.16, "RPBE": 1.85}, "vacancy's_formation_energy_with_no_guest_eV": {"r²SCAN": 2.58, "PBEsol": 2.84, "RPBE": 2.42}, "in_r²SCAN": {"with_no_vacancy": {"distance_from_the_site_Å": 0.3, "neighbours": {"B": {"count": 5, "shortest_Å": 2.55, "mean_Å": 2.67}, "Ta": {"count": 7, "shortest_Å": 2.83, "mean_Å": 3.05}}, "charge_e": 0.53, "volume_Å³": 18.0, "moment_μB": 0.0}, "at_the_start": {"neighbours": {"B": {"count": 6, "shortest_Å": 2.46, "mean_Å": 2.6}, "Ta": {"count": 5, "shortest_Å": 2.9, "mean_Å": 3.11}}, "charge_e": 0.56, "volume_Å³": 20.1, "moment_μB": 0.0, "atoms_near": "B -0.82 -2.29 0.40; B -1.25 2.18 0.27; B 0.19 -1.84 1.75; B 0.49 2.56 0.58; B -2.11 -1.53 -0.73; B 1.95 1.89 0.00; B 1.89 -1.54 1.39; Ta 0.09 2.32 -1.74; Ta 1.02 0.29 2.72; B 2.51 -1.59 -0.20; Ta -2.24 0.48 -1.93; B -2.85 1.29 0.32; Ta -0.38 -2.16 -2.28; B 1.84 -2.06 -1.73; B 0.85 0.53 -3.11; B -2.52 -2.31 0.72; B 1.65 -0.95 -3.01; Ta 3.48 0.25 0.75; B -0.56 -1.41 3.25"}}}, {"hop": 2, "cell": 1, "between_sites_of": "Ta", "barrier_eV": {"r²SCAN": 1.92, "PBEsol": 1.88, "RPBE": 1.9}, "end_over_start_eV": {"r²SCAN": -0.88, "PBEsol": -0.86, "RPBE": -0.74}, "substitution_energy_eV": {"r²SCAN": 7.02, "PBEsol": 6.56, "RPBE": 6.5}, "binding_to_the_vacancy_eV": {"r²SCAN": 0.77, "PBEsol": 0.75, "RPBE": 0.7}, "activation_over_the_host's_own_atom_eV": {"r²SCAN": -1.24, "PBEsol": -1.35, "RPBE": -1.12}, "barrier_of_the_host's_own_atom_eV": {"r²SCAN": 2.4, "PBEsol": 2.49, "RPBE": 2.32}, "vacancy's_formation_energy_with_no_guest_eV": {"r²SCAN": 2.21, "PBEsol": 2.64, "RPBE": 2.1}, "log10_of_the_hop's_rate_per_s": {"100 °C": {"r²SCAN": -13.0, "PBEsol": -12.5, "RPBE": -12.8, "spread": 0.5}, "400 °C": {"r²SCAN": -1.2, "PBEsol": -0.9, "RPBE": -1.1, "spread": 0.3}}, "in_r²SCAN": {"with_no_vacancy": {"distance_from_the_site_Å": 0.4, "neighbours": {"B": {"count": 9, "shortest_Å": 2.4, "mean_Å": 2.58}, "Ta": {"count": 7, "shortest_Å": 3.05, "mean_Å": 3.18}}, "charge_e": 0.78, "volume_Å³": 16.7, "moment_μB": 0.0}, "at_the_start": {"neighbours": {"B": {"count": 9, "shortest_Å": 2.37, "mean_Å": 2.56}, "Ta": {"count": 5, "shortest_Å": 2.91, "mean_Å": 3.17}}, "charge_e": 0.85, "volume_Å³": 17.1, "moment_μB": 0.0, "atoms_near": "B -2.32 0.43 0.26; B 1.42 1.95 0.56; B 0.18 -2.23 -1.14; B 0.56 2.33 -0.82; B 1.80 -1.46 -1.12; B -1.97 -0.80 1.48; B 1.28 1.09 1.98; B 0.65 -0.37 2.55; B -0.51 -1.67 2.10; B 1.21 1.38 -2.12; Ta -1.46 1.73 -1.84; B 2.44 0.11 -1.75; B -1.13 -0.31 2.88; Ta 0.50 -0.69 -3.00; Ta -2.05 -1.60 -1.78; Ta 1.53 -2.40 1.38; B 2.80 1.09 1.07; B -2.47 2.07 0.42; Ta -1.55 -3.07 0.61"}, "at_the_top": {"neighbours": {"B": {"count": 7, "shortest_Å": 2.2, "mean_Å": 2.44}, "Ta": {"count": 3, "shortest_Å": 2.8, "mean_Å": 3.13}}, "charge_e": 0.78, "volume_Å³": 18.6, "moment_μB": 0.0, "atoms_near": "B -2.03 -0.73 -0.43; B 1.81 0.11 1.35; B 1.14 1.46 -1.42; B 2.08 1.09 -0.08; B 1.08 -1.37 1.93; B -1.61 -1.84 0.92; B -0.74 -1.29 2.31; B -2.62 0.86 -0.38; Ta -0.98 0.81 -2.49; B -0.12 -2.60 1.48; B 1.50 2.68 -0.39; B 1.62 0.43 -2.66; Ta 0.30 0.56 3.15; B 3.31 0.17 0.51; B -1.27 2.07 2.32; B 0.51 -2.98 -1.48; Ta -2.61 0.07 2.16; B -2.12 2.36 -1.27; B 2.09 -2.30 -1.53"}, "moving_most_across_the_top": "the guest", "at_the_end": {"neighbours": {"B": {"count": 5, "shortest_Å": 2.39, "mean_Å": 2.63}, "Ta": {"count": 6, "shortest_Å": 2.92, "mean_Å": 3.11}}, "charge_e": 0.53, "volume_Å³": 19.0, "moment_μB": 0.0}, "jump_Å": 2.69, "neighbours_left_behind": 10, "other_atoms_that_moved_over_1_Å": ["B 1.5", "B 1.1"], "band": [[0.0, 0.0], [0.1, 0.23], [0.5, 0.96], [1.1, 1.84], [1.9, 0.73], [2.4, 0.08], [2.5, -0.33], [2.7, -0.81]], "moved_with_spin": false, "rise_in_the_cell's_pressure_from_start_to_top_GPa": 0.23, "estimated_change_at_a_relaxed_volume_eV": {"barrier": -0.01}}}, {"hop": 3, "cell": 2, "between_sites_of": "Ta", "left_the_site": "With no vacancy beside it, the guest slid 1.2 Å off the site.", "no_binding": "The guest's places with and without the vacancy are 1.7 Å apart, so the difference between two sites might count as binding.", "doubts": ["Some of these results are doubtful; see the notes after them."], "barrier_eV": {"r²SCAN": 0.17, "PBEsol": 0.13, "RPBE": 0.15}, "end_over_start_eV": {"r²SCAN": -0.15, "PBEsol": -0.31, "RPBE": -0.22}, "substitution_energy_eV": {"r²SCAN": 5.46, "PBEsol": 5.0, "RPBE": 5.15}, "barrier_of_the_host's_own_atom_eV": {"r²SCAN": 2.2, "PBEsol": 2.27, "RPBE": 2.14}, "vacancy's_formation_energy_with_no_guest_eV": {"r²SCAN": 2.17, "PBEsol": 2.62, "RPBE": 2.06}, "log10_of_the_hop's_rate_per_s": {"100 °C": {"r²SCAN": 10.6, "PBEsol": 11.2, "RPBE": 10.9, "spread": 0.6}, "400 °C": {"r²SCAN": 11.9, "PBEsol": 12.2, "RPBE": 12.0, "spread": 0.3}}, "in_r²SCAN": {"with_no_vacancy": {"distance_from_the_site_Å": 1.2, "neighbours": {"B": {"count": 4, "shortest_Å": 2.53, "mean_Å": 2.59}, "Ta": {"count": 7, "shortest_Å": 2.77, "mean_Å": 3.13}}, "charge_e": 0.41, "volume_Å³": 18.9, "moment_μB": 0.0}, "at_the_start": {"neighbours": {"B": {"count": 6, "shortest_Å": 2.24, "mean_Å": 2.49}, "Ta": {"count": 3, "shortest_Å": 2.8, "mean_Å": 3.03}}, "charge_e": 0.75, "volume_Å³": 18.8, "moment_μB": 0.0, "atoms_near": "B -0.62 -1.46 1.58; B 1.83 0.82 -1.35; B -2.01 0.33 -1.35; B 0.95 1.90 1.45; B -0.81 1.61 1.87; B -1.43 -0.07 2.27; Ta 0.19 -0.13 -2.79; B 2.42 1.10 1.14; B 0.75 2.15 -1.80; B -1.85 -1.31 -1.90; B -0.46 -2.44 -1.79; Ta -2.68 -1.43 0.51; B 2.85 -0.51 1.28; Ta 1.22 -0.02 2.95; B 2.30 -0.60 -2.22; B 0.65 -2.39 2.20; B 2.21 -1.98 1.83"}, "at_the_top": {"neighbours": {"B": {"count": 6, "shortest_Å": 2.23, "mean_Å": 2.51}, "Ta": {"count": 3, "shortest_Å": 2.79, "mean_Å": 3.02}}, "charge_e": 0.77, "volume_Å³": 18.8, "moment_μB": 0.0, "atoms_near": "B -0.74 -1.39 1.58; B 1.77 0.92 -1.38; B -2.02 0.39 -1.37; B 0.87 1.97 1.43; B -0.89 1.68 1.85; B -1.52 0.01 2.26; Ta 0.10 -0.03 -2.79; B 2.34 1.18 1.14; B 0.66 2.23 -1.82; B -1.92 -1.24 -1.92; B -0.53 -2.35 -1.83; B 2.76 -0.43 1.27; Ta -2.77 -1.28 0.48; Ta 1.13 0.06 2.97; B 2.23 -0.49 -2.27; B 0.55 -2.32 2.19; B 2.10 -1.90 1.83"}, "moving_most_across_the_top": "B, 3.6 Å from the guest", "at_the_end": {"neighbours": {"B": {"count": 7, "shortest_Å": 2.24, "mean_Å": 2.59}, "Ta": {"count": 5, "shortest_Å": 2.82, "mean_Å": 3.17}}, "charge_e": 0.83, "volume_Å³": 18.0, "moment_μB": 0.0}, "jump_Å": 1.57, "neighbours_left_behind": 4, "other_atoms_that_moved_over_1_Å": [], "band": [[0.0, 0.0], [0.1, 0.03], [0.1, 0.11], [0.2, 0.01], [0.5, 0.01], [0.9, -0.03], [1.3, -0.17], [1.6, -0.25]], "moved_with_spin": false, "rise_in_the_cell's_pressure_from_start_to_top_GPa": -0.11, "estimated_change_at_a_relaxed_volume_eV": {"barrier": 0.0}}, "notes_on_the_results": {"doubts": ["The motion across the top is chiefly that of other atoms, so the barrier of the hopping atom's own step may differ."]}}, {"hop": 4, "cell": 3, "between_sites_of": "Ta", "no_barrier": "From both sites the guest relaxed to within 1 Å of one place, so it makes no hop between them.", "doubts": ["Some of these results are doubtful; see the notes after them."], "substitution_energy_eV": {"r²SCAN": 6.11, "PBEsol": 5.51, "RPBE": 5.65}, "binding_to_the_vacancy_eV": {"r²SCAN": 1.18, "PBEsol": 1.11, "RPBE": 1.14}, "barrier_of_the_host's_own_atom_eV": {"r²SCAN": 1.09, "PBEsol": 0.97, "RPBE": 1.02}, "vacancy's_formation_energy_with_no_guest_eV": {"r²SCAN": 2.67, "PBEsol": 2.96, "RPBE": 2.54}, "in_r²SCAN": {"with_no_vacancy": {"distance_from_the_site_Å": 0.8, "neighbours": {"B": {"count": 7, "shortest_Å": 2.42, "mean_Å": 2.61}, "Ta": {"count": 6, "shortest_Å": 2.79, "mean_Å": 3.12}}, "charge_e": 0.6, "volume_Å³": 17.7, "moment_μB": 0.0}, "at_the_start": {"neighbours": {"B": {"count": 6, "shortest_Å": 2.47, "mean_Å": 2.59}, "Ta": {"count": 5, "shortest_Å": 2.91, "mean_Å": 3.2}}, "charge_e": 0.74, "volume_Å³": 19.2, "moment_μB": 0.0, "atoms_near": "B -1.52 1.47 -1.27; B -0.56 0.99 2.19; B 0.28 -1.80 -1.84; B -1.91 -0.03 1.81; B 2.59 0.57 -0.25; B -1.42 -1.94 -1.31; B -2.57 0.26 -1.07; B 1.10 1.64 2.04; Ta 1.96 -0.59 2.07; Ta 1.76 0.22 -2.44; B -0.33 1.94 -2.33; B 1.82 -2.28 -1.00; B 2.93 -1.16 -0.23; B -2.39 -1.65 1.49; Ta -1.35 -0.14 -2.97; B -2.24 -2.48 0.03; Ta -0.03 -3.40 -0.14; Ta -2.68 1.95 0.81; B 0.61 -2.83 1.97; B 2.56 2.18 -1.18"}}, "notes_on_the_results": {"doubts": ["At the start, a host atom lies over 1 Å from its place in the hop of the host's own atom."]}}], "run_times": ["r²SCAN relaxations and elastic bands in our DFT code, for a hop into a vacancy, 4 runs (119 atoms): 23 to 34 s each on one H200.", "searches for lower electronic states, and single points in r²SCAN, PBEsol and RPBE, in our DFT code, 7 runs (119 to 120 atoms): 27 to 85 s each on one H200.", "a search for paths on the learned potential PET-MAD-S 1.6, 4 runs (119 atoms): 736 to 853 s each on 4 vCPUs (AMD EPYC).", "r²SCAN relaxations and elastic bands in our DFT code, for a hop into a vacancy, 4 runs (119 atoms): 16 to 28 s each on one H100.", "searches for lower electronic states, and single points in r²SCAN, PBEsol and RPBE, in our DFT code, 8 runs (119 to 120 atoms): 27 to 73 s each on one H100.", "r²SCAN relaxations in our DFT code, of a guest on the host's site, 4 runs (120 atoms): 130 to 314 s each on 8 vCPUs (AMD EPYC 9755).", "r²SCAN relaxation of an element's crystal in our DFT code, 2 runs (1 to 2 atoms): 11 to 18 s each on 8 vCPUs (AMD EPYC).", "PBEsol relaxation of an element's crystal in our DFT code, 2 runs (1 to 2 atoms): 8 to 12 s each on 8 vCPUs (AMD EPYC).", "RPBE relaxation of an element's crystal in our DFT code, 2 runs (1 to 2 atoms): 9 to 13 s each on 8 vCPUs (AMD EPYC)."]}